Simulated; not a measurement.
{"material": "amorphous SiO₂/largely crystalline HfO₂ with an oxide layer of 50% Ho and 50% Lu", "family": "dipole layers between amorphous silica and largely crystalline hafnia", "design": {"dopant": "Lu", "codopant": "Ho", "share": 50}, "added_cations_1e14_per_cm2": {"Ho": 3.63, "Lu": 3.63}, "method": "Learned potentials made this structure. NEP89 quenched the two films, and PET-MAD relaxed them, and then, with every mass set to 25 u, melted the middle of the stack at 5000 K, held it at 3200 K for 4.5 ps, cooled it to 1400 K in 9 ps and then to 100 K, and relaxed it. r²SCAN in our DFT code at 500 eV (PAW, Γ point, dipole correction) then relaxed it for up to 12 steps, towards 0.12 eV/Å. Atoms tagged 0 stayed where the potentials put them, and those tagged 2 moved as one body. The undoped stacks' and crystalline oxides' values were calculated beforehand in our DFT code, with the same PAW files. A threshold shift is the vacuum step of a blank, which is the same stack with a layer of HfO₂, less this stack's. The learned potential is poor for open 4f shells, so it melted Y in place of Ho, and only the DFT relaxation tells the two apart. There Ho is trivalent, with its 4f electrons held in the core, so their levels are left out of the gap.", "check_against_measurements": "This method missed its check: for six elements, differences between mean shifts were 0.32 V off, where 0.25 was allowed and predicting no change gives 0.44. That supports a large change's direction, and not its size. The other quantities are unchecked. No measured shift was compared for Ho. No measured shift was compared for Lu.", "limits": "There is no silicon channel, gate metal or fixed charge, and the layer was put at the interface by hand. The potentials have no explicit long-range electrostatics. PET-MAD's energies favour large dipoles more than r²SCAN's do, so it probably exaggerates differences between layers. The slab's free faces can set its gap. The melt's height is fixed by an assumed volume for each oxide, which the added thickness mostly repeats.", "note": "This is one small glass. Its step scatters from glass to glass by 0.6 to 1.2 V, depending on the layer, so only the mean of many is a prediction. A state's shares are as our DFT code divides it among the atoms, and another division would give other shares.", "caution": "Some of these results are doubtful; see the notes after them.", "zero_of_the_shifts": "The blank only adds HfO₂ to HfO₂, which should shift nothing, yet its vacuum step lies 0.26 ± 0.05 V from that of the stack with no layer, for an unknown cause. So the zero of these shifts is unsure by about that much, and those from the blank were mostly more negative than the measured ones. This layer's mean shift is negative from the blank and positive from the stack with no layer, so the calculation doesn't show which way it moves a threshold.", "threshold_shift_of_all_cells_V": {"mean": -0.219, "standard_error": 0.072, "cells": 128, "mean_from_the_stack_with_no_layer": 0.046}, "r2SCAN": {"vacuum_step_hafnia_less_silica_eV": -0.699, "slab_gap_eV": 4.212, "highest_filled_state_shares": {"O": 0.95, "Si": 0.0, "Hf": 0.04, "Lu": 0.01, "Ho": 0.0}, "lowest_empty_state_shares": {"O": 0.6, "Si": 0.08, "Hf": 0.06, "Lu": 0.19, "Ho": 0.06}, "threshold_shift_V": -0.977, "largest_force_left_eV_per_angstrom": 0.082, "dopants": {"Ho": {"effective_coordination_number": 5.7, "oxygen_bond_angstrom": 2.28, "share_of_its_oxygens_on_Si": 0.47, "share_of_its_oxygens_on_Hf": 0.58}, "Lu": {"effective_coordination_number": 5.11, "oxygen_bond_angstrom": 2.188, "share_of_its_oxygens_on_Si": 0.22, "share_of_its_oxygens_on_Hf": 0.78}}, "Si_O_Si_bridges": 43, "oxygens_on_one_Si": 10, "O_O_bonds": 0}, "structure_from_the_learned_potentials": {"cell_angstrom": [10.5, 10.5, 29.0], "elements": "O O O O Si O O Si Si Si O O Si O O O O Si Si O O O O O Si Si O Si O O O O O Si Si Si O Si Si Si Si O O O O O O Si O O O O O O O O O O Si Si Si O O Si O O Si O O O Si O O O Hf O O Hf O O O Hf O O Hf O Hf Hf O O O O Hf Hf Hf O O O Hf Hf O O O O O O O Hf Hf Hf Hf O O Hf Hf O O O O Hf O O Hf Hf O Hf O Hf O O O Hf O O O O O O Hf O O O O O Lu Ho O Ho O Ho O O Ho O O Lu Lu O O O O Lu O O", "tags": "01001011111001110110111010011010100000000111001001101010000100000110111021211212122221222112111221122222221111111222111112112112121212122222121111111111111111111111", "positions_angstrom": [[6.782, 2.084, 7.559], [1.132, 8.045, 12.206], [2.41, 1.189, 8.356], [6.141, 0.869, 5.32], [0.636, 6.519, 11.778], [6.708, 7.78, 6.588], [5.815, 7.664, 13.839], [10.335, 1.517, 11.603], [9.309, 6.23, 9.23], [5.463, 8.19, 12.336], [3.489, 3.411, 12.823], [4.824, 8.987, 5.44], [7.979, 6.825, 7.006], [5.262, 1.95, 12.074], [5.132, 6.018, 9.73], [10.138, 0.692, 13.011], [10.348, 5.186, 8.241], [2.332, 0.487, 9.844], [10.359, 0.435, 14.632], [9.706, 1.882, 7.962], [1.329, 1.246, 10.914], [1.381, 0.992, 14.99], [7.928, 5.581, 10.008], [5.014, 4.557, 7.756], [5.24, 0.593, 11.154], [10.426, 5.354, 6.626], [1.465, 5.712, 6.174], [9.696, 4.257, 13.199], [2.03, 9.429, 9.454], [2.702, 5.34, 8.452], [10.359, 6.735, 10.338], [10.083, 3.88, 6.069], [10.015, 3.082, 12.029], [9.359, 0.531, 8.796], [7.016, 2.098, 5.946], [4.957, 0.007, 6.048], [5.346, 5.989, 5.498], [6.513, 0.741, 8.416], [1.21, 9.049, 8.08], [5.143, 7.518, 6.108], [9.977, 2.309, 6.415], [9.964, 9.428, 15.084], [2.868, 9.968, 13.194], [9.943, 5.808, 12.676], [9.336, 6.486, 6.13], [7.905, 10.429, 8.435], [3.753, 0.45, 10.586], [2.366, 6.455, 7.325], [0.948, 1.643, 6.08], [5.734, 9.777, 11.974], [6.183, 1.02, 9.941], [7.331, 5.355, 7.195], [6.516, 7.238, 11.495], [8.602, 1.874, 5.606], [4.077, 3.689, 10.18], [1.222, 7.476, 7.87], [6.362, 3.542, 5.546], [3.753, 7.246, 6.971], [2.174, 0.802, 6.76], [6.44, 5.842, 10.674], [5.979, 4.816, 6.476], [10.334, 9.829, 8.355], [5.356, 10.391, 7.645], [4.13, 4.898, 9.073], [1.809, 9.721, 6.732], [1.913, 5.598, 12.036], [4.646, 3.469, 11.708], [3.577, 0.885, 5.94], [9.383, 0.95, 10.389], [5.888, 4.657, 11.806], [2.581, 8.424, 12.89], [8.545, 7.534, 8.326], [7.69, 5.701, 21.854], [9.468, 7.079, 19.973], [2.438, 6.82, 22.151], [4.366, 4.565, 17.929], [9.474, 6.77, 16.284], [9.44, 1.568, 22.152], [4.979, 1.311, 15.589], [7.688, 8.227, 21.662], [7.676, 4.582, 17.952], [4.188, 4.236, 23.251], [4.18, 2.979, 21.668], [5.938, 8.192, 23.614], [2.438, 1.571, 22.152], [7.708, 7.163, 18.174], [5.94, 6.818, 22.146], [4.187, 9.485, 23.249], [2.441, 5.386, 23.681], [0.909, 9.578, 17.755], [0.873, 1.791, 17.886], [0.685, 8.226, 21.665], [7.717, 8.622, 19.561], [2.441, 0.471, 18.413], [4.265, 3.126, 19.597], [5.941, 5.384, 23.674], [0.686, 2.977, 21.67], [4.312, 7.105, 18.036], [5.804, 0.234, 17.37], [5.939, 1.569, 22.151], [9.439, 2.941, 23.622], [2.436, 8.193, 23.62], [5.938, 0.133, 23.677], [2.439, 0.135, 23.678], [4.188, 0.454, 21.858], [7.688, 2.976, 21.666], [5.961, 4.383, 19.811], [9.399, 5.786, 18.224], [7.595, 3.068, 19.474], [0.594, 3.172, 19.497], [4.229, 8.518, 19.543], [5.885, 9.222, 16.078], [3.897, 7.871, 12.038], [0.688, 9.482, 23.249], [7.689, 9.481, 23.247], [9.439, 0.131, 23.679], [7.849, 9.67, 17.613], [2.549, 7.073, 19.969], [5.931, 7.143, 20.019], [0.684, 2.866, 16.038], [9.488, 9.621, 19.642], [7.689, 0.452, 21.86], [2.604, 5.855, 18.266], [6.07, 5.829, 18.377], [9.438, 8.19, 23.617], [0.667, 8.438, 19.563], [2.348, 4.265, 19.489], [7.69, 4.235, 23.247], [5.894, 1.915, 20.097], [9.437, 5.384, 23.676], [4.133, 1.823, 18.017], [0.689, 4.233, 23.253], [2.423, 1.786, 20.022], [5.937, 2.944, 23.619], [0.364, 4.02, 14.365], [0.689, 0.45, 21.859], [0.69, 5.699, 21.86], [2.437, 2.943, 23.624], [9.44, 6.818, 22.147], [4.18, 8.229, 21.664], [9.409, 1.837, 19.849], [4.188, 5.703, 21.859], [7.339, 1.716, 17.92], [0.774, 6.91, 18.175], [7.771, 8.114, 16.178], [3.376, 1.341, 14.032], [3.896, 9.728, 17.733], [4.465, 7.598, 15.787], [4.725, 4.827, 14.728], [2.55, 5.06, 14.071], [0.32, 4.259, 17.526], [2.463, 6.182, 16.283], [0.798, 7.865, 16.077], [2.438, 9.606, 19.88], [2.588, 7.616, 14.329], [4.593, 3.283, 16.245], [9.347, 0.612, 17.981], [8.21, 4.278, 13.796], [9.617, 1.498, 15.696], [5.928, 9.659, 19.313], [2.629, 3.18, 15.569], [6.553, 5.535, 14.115], [9.482, 4.359, 19.73], [6.329, 6.395, 16.156]]}, "structure_after_r2SCAN": {"cell_angstrom": [10.5, 10.5, 29.0], "elements": "O O O O Si O O Si Si Si O O Si O O O O Si Si O O O O O Si Si O Si O O O O O Si Si Si O Si Si Si Si O O O O O O Si O O O O O O O O O O Si Si Si O O Si O O Si O O O Si O O O Hf O O Hf O O O Hf O O Hf O Hf Hf O O O O Hf Hf Hf O O O Hf Hf O O O O O O O Hf Hf Hf Hf O O Hf Hf O O O O Hf O O Hf Hf O Hf O Hf O O O Hf O O O O O O Hf O O O O O Lu Ho O Ho O Ho O O Ho O O Lu Lu O O O O Lu O O", "tags": "01001011111001110110111010011010100000000111001001101010000100000110111021211212122221222112111221122222221111111222111112112112121212122222121111111111111111111111", "positions_angstrom": [[6.782, 2.084, 7.559], [1.247, 8.189, 12.056], [2.41, 1.189, 8.356], [6.141, 0.869, 5.32], [0.758, 6.658, 11.64], [6.708, 7.78, 6.588], [5.918, 7.767, 13.624], [10.405, 1.621, 11.499], [9.351, 6.252, 9.205], [5.569, 8.245, 12.123], [3.553, 3.522, 12.729], [4.824, 8.987, 5.44], [7.979, 6.825, 7.006], [5.259, 1.964, 12.046], [5.151, 6.025, 9.687], [10.189, 0.823, 12.902], [10.348, 5.186, 8.241], [2.374, 0.482, 9.822], [10.472, 0.58, 14.492], [9.706, 1.882, 7.962], [1.4, 1.289, 10.862], [1.516, 1.093, 14.804], [8.004, 5.544, 9.953], [5.014, 4.557, 7.756], [5.289, 0.637, 11.088], [10.426, 5.354, 6.626], [1.465, 5.712, 6.174], [9.848, 4.379, 13.019], [2.05, 9.427, 9.44], [2.702, 5.34, 8.452], [10.42, 6.854, 10.235], [10.083, 3.88, 6.069], [10.136, 3.207, 11.847], [9.359, 0.531, 8.796], [7.016, 2.098, 5.946], [4.957, 0.007, 6.048], [5.346, 5.989, 5.498], [6.513, 0.741, 8.416], [1.21, 9.049, 8.08], [5.143, 7.518, 6.108], [9.977, 2.309, 6.415], [10.041, 9.585, 14.95], [3.033, 10.106, 12.968], [10.072, 5.942, 12.536], [9.336, 6.486, 6.13], [7.905, 10.429, 8.435], [3.833, 0.45, 10.476], [2.366, 6.455, 7.325], [0.948, 1.643, 6.08], [5.891, 9.817, 11.8], [6.222, 1.161, 9.91], [7.331, 5.355, 7.195], [6.616, 7.248, 11.33], [8.602, 1.874, 5.606], [4.113, 3.664, 10.13], [1.222, 7.476, 7.87], [6.362, 3.542, 5.546], [3.753, 7.246, 6.971], [2.174, 0.802, 6.76], [6.503, 5.827, 10.562], [5.979, 4.816, 6.476], [10.334, 9.829, 8.355], [5.356, 10.391, 7.645], [4.13, 4.898, 9.073], [1.809, 9.721, 6.732], [2.048, 5.752, 11.877], [4.72, 3.503, 11.641], [3.577, 0.885, 5.94], [9.416, 0.989, 10.361], [5.988, 4.64, 11.683], [2.725, 8.565, 12.679], [8.545, 7.534, 8.326], [7.924, 5.963, 21.525], [9.689, 7.328, 19.648], [2.672, 7.082, 21.822], [4.593, 4.759, 17.625], [9.723, 6.952, 15.979], [9.674, 1.831, 21.823], [5.131, 1.458, 15.289], [7.921, 8.489, 21.333], [7.915, 4.805, 17.64], [4.422, 4.499, 22.922], [4.414, 3.242, 21.339], [6.172, 8.455, 23.285], [2.671, 1.834, 21.823], [7.947, 7.39, 17.847], [6.174, 7.081, 21.817], [4.421, 9.748, 22.92], [2.674, 5.648, 23.352], [1.183, 9.749, 17.428], [1.08, 1.971, 17.623], [0.919, 8.489, 21.336], [7.949, 8.842, 19.24], [2.676, 0.676, 18.102], [4.498, 3.336, 19.28], [6.175, 5.647, 23.345], [0.92, 3.24, 21.341], [4.539, 7.301, 17.72], [6.028, 0.417, 17.068], [6.173, 1.831, 21.822], [9.673, 3.204, 23.293], [2.67, 8.456, 23.291], [6.172, 0.395, 23.348], [2.673, 0.397, 23.349], [4.422, 0.716, 21.53], [7.922, 3.239, 21.338], [6.191, 4.624, 19.493], [9.624, 6.01, 17.918], [7.816, 3.313, 19.156], [0.815, 3.402, 19.196], [4.455, 8.737, 19.221], [6.118, 9.404, 15.771], [4.005, 7.978, 11.791], [0.922, 9.744, 22.92], [7.923, 9.744, 22.918], [9.673, 0.394, 23.35], [8.05, 9.9, 17.312], [2.783, 7.314, 19.644], [6.17, 7.385, 19.687], [0.869, 3.032, 15.808], [9.724, 9.849, 19.306], [7.923, 0.714, 21.531], [2.838, 6.055, 17.977], [6.306, 6.055, 18.055], [9.671, 8.452, 23.288], [0.9, 8.665, 19.239], [2.568, 4.489, 19.186], [7.924, 4.497, 22.918], [6.125, 2.154, 19.771], [9.671, 5.646, 23.347], [4.378, 1.997, 17.722], [0.923, 4.496, 22.925], [2.671, 2.022, 19.695], [6.171, 3.207, 23.29], [0.556, 4.156, 14.133], [0.923, 0.713, 21.53], [0.924, 5.961, 21.532], [2.671, 3.206, 23.295], [9.674, 7.08, 21.818], [4.414, 8.491, 21.336], [9.616, 2.086, 19.54], [4.421, 5.965, 21.53], [7.537, 1.953, 17.605], [1.005, 7.111, 17.876], [8.048, 8.366, 15.85], [3.481, 1.486, 13.851], [4.115, 9.903, 17.398], [4.678, 7.814, 15.533], [4.886, 4.999, 14.48], [2.71, 5.236, 13.916], [0.526, 4.445, 17.236], [2.644, 6.321, 16.005], [1.027, 8.049, 15.823], [2.676, 9.847, 19.576], [2.774, 7.781, 14.12], [4.802, 3.435, 15.969], [9.526, 0.858, 17.701], [8.366, 4.376, 13.619], [9.765, 1.687, 15.51], [6.144, 9.885, 18.996], [2.812, 3.308, 15.355], [6.732, 5.69, 13.923], [9.722, 4.611, 19.436], [6.543, 6.597, 15.883]]}, "notes_on_the_results": {"known_limit": "Where our DFT code holds a lanthanide's 4f shell in the core, it uses pslibrary's PAW files with an added f projector. That projector was set by agreement with VASP, so a repeat in VASP isn't wholly independent. "}, "run_times": ["melt and quench of 2 cells with the learned potential PET-MAD, 64 runs (164 atoms): 3,390 to 8,119 s each on 4 vCPUs (AMD EPYC).", "r²SCAN relaxation in our DFT code, 128 runs (164 atoms): 139 to 1,400 s each on 16 vCPUs (AMD EPYC, Intel Xeon).", "HSE06 single point in our DFT code, 4 runs (164 atoms): 642 to 1,086 s each on 16 vCPUs (AMD EPYC, Intel Xeon)."]}